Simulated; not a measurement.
{"fragment": "NH3", "formula": "H3N", "covered_by": "(CH3)3CN*, 3 in the cell, or 1.7 a nm²", "face": "Mo(110)", "about": "Part of a network of reactions for the thermal atomic layer deposition of Mo on itself. The slab was cut from the crystal at rev-vdW-DF2's lattice (a = 3.149 Å), and is 6.7 Å thick, with its lowest 50% of atoms held. In rev-vdW-DF2's tests of this slab with Cl, CO and an adatom, a finer k-mesh than the energies' moved an energy of adsorption by up to 0.03 eV (1.5%), a wider cell (where the site was the same) by 0.02 eV (0.8%), and more held layers by 0.02 eV (0.9%), where the percentages are of those energies' mean size. ", "method": "Plane-wave PAW DFT in our DFT code. rev-vdW-DF2 made the structures and vibrations, from starts that learned potentials proposed, and r²SCAN+rVV10, optB88-vdW and RPBE are single points on those structures. optB88-vdW is close kin to rev-vdW-DF2, so their agreement shows little. RPBE has no dispersion, so it binds large fragments too weakly, to the slab and to each other. A star marks what is adsorbed. Energies are electronic, with no zero-point energy unless they say so. PET-MAD ran with D3 dispersion. The slab is Mo100, with its lowest 50 atoms held, in a cell of 1.75 nm² by 25 Å, with a dipole correction. Its k-mesh is 2×2 shifted for structures and 3×3 for energies, which are extrapolated from a Gaussian smearing of 0.2 eV. Each energy had a search for lower electronic states. rev-vdW-DF2's also tested for a magnet, and the other methods have spin only where it found one. In a bond or a structure the slab's atoms are marked (s) and the layer's (l), and z is from the slab's highest atom under the layer alone. Atoms count as bonded within 1.22 times the sum of their covalent radii plus 0.1 Å, and hollows of different stacking aren't told apart. Wavenumbers are with the slab held still, so by the reduced mass the stretch of a bond to one of its atoms is too low, by up to about half where that atom is much the lighter. The layer is held still too, so the stretch of a heavy atom's bond to one of its light atoms can be several times too low. The layer's copies are spectators, and whatever the equation names is added to them. Every structure has that same count, which stay whole on the slab but are arranged anew, and its energy is taken against the layer alone, as its own search arranged it, which needn't be the lowest way. What is added can squeeze the spectators into the rest of a small cell, which can cost more than on a wide face at this coverage. Only a metal atom that is added, bare or in a complex, may bond to spectators, and not if one of its ligands is their like. Any other bond to one counts as another species, and so as another step. Whether such a layer would form, or last at a process's temperature, isn't tested here.", "the_layer_alone_in_rev-vdW-DF2": {"copies_by_their_bonds": {"N to 3 Mo": 3}}, "known_errors": ["Against 9 binding energies of H, O and small molecules on Ru, Rh and Ir, derived from measurements, the mean absolute error was 0.33 eV (29% of the mean size) in rev-vdW-DF2, 0.49 (43%) in r²SCAN+rVV10, 0.33 (29%) in optB88-vdW and 0.29 (25%) in RPBE. In rev-vdW-DF2, all of them were too strong. RPBE's error is mostly that of NH₃ and two alkanes, which it binds too weakly or not at all. In rev-vdW-DF2, 7 differences between them of over 0.2 eV (0.61 on average) were 25% off, and 100% had the right sign. So rev-vdW-DF2 missed our pass mark (0.2 eV and 25%, with differences under 50% off and 85% right in sign). Trends between faces are barely tested. No measured case had a halogen, a precursor or a large ligand, or was on Mo or a compound.", "That check is of clean faces. Among spectators only two values were checked, water's binding among O on Ru and CO's barrier to burning among O on Rh (with 0.44 of a layer, against the measured 0.5), and the mean absolute error was 0.18 eV (20% of the mean size) in rev-vdW-DF2, 0.33 (37%) in r²SCAN+rVV10, 0.18 (21%) in optB88-vdW and 0.27 (30%) in RPBE. These are too few for a pass.", "A lower arrangement may exist. A fragment that is no step's reactant has seldom had such a start.", "Of 161 random states and tops on covered faces, a search twice as long from another seed found one lower by over 0.1 eV for 29 (18%), by 1.12 eV at most, and only a higher one for 25. It found one for 1 of the 2 that had none.", "In 14 random cases with no spin in the narrower cells, VASP's r²SCAN+rVV10 gave the saddles' heights over their two ends within 0.008 eV of this program's on average (1.0% of their mean size), and 0.04 eV at worst."], "search": "The learned potential PET-MAD relaxed 56 starts, and then 32 changes to the lowest. Another learned potential relaxed the lowest again. DFT relaxed 4 of the proposed structures.", "reaction": "NH3(g) → NH3*", "its_energy_eV": {"covered": {"rev-vdW-DF2": -1.03, "r²SCAN+rVV10": -1.1, "optB88-vdW": -1.03, "RPBE": -0.63, "range": "0.47 eV, 50% of their mean size (0.07 eV without RPBE)", "signs": "agree"}, "clean": {"rev-vdW-DF2": -1.12, "r²SCAN+rVV10": -1.21, "optB88-vdW": -1.12, "RPBE": -0.67}}, "rise_from_the_clean_face_eV": {"rev-vdW-DF2": 0.09, "r²SCAN+rVV10": 0.11, "optB88-vdW": 0.09, "RPBE": 0.04, "range": "0.07 eV, of values near zero (0.02 eV without RPBE)", "signs": "agree"}, "in_rev-vdW-DF2": {"bonded": "N to 1 Mo", "bonded_on_the_clean_face": "N to 1 Mo", "bonds_to_the_slab_Å": {"N1–Mo(s)": [2.3]}, "own_bonds_Å": {"N1–H2": 1.03, "N1–H3": 1.02, "N1–H4": 1.02}, "bader_charge_e": 0.04, "bader_charges_e": {"N1": -1.08, "H2": 0.37, "H3": 0.37, "H4": 0.38}, "work_function_eV": {"the_layer_alone": 3.92, "with_it": 3.62}, "wavenumbers_cm-1": "78 92 112 320 512 536 1121 1568 1571 3296 3415 3428", "to_the_nearest_spectators_Å": ["H2–H(l) 3.56", "H4–H(l) 3.68", "H3–H(l) 4.15"], "structure_Å": "N1 0.00 0.00 2.36; H2 -0.75 0.63 2.67; H3 -0.19 -0.94 2.73; H4 0.89 0.34 2.74; Mo(s) 0.09 -0.06 0.07; H(l) -3.83 -1.13 3.01; H(l) 4.06 2.20 2.92; H(l) 2.17 -4.34 3.05"}, "notes": ["Some of the clean face's values are from a cell of another width."], "run_times": ["a search for a fragment's layers with the learned potential PET-MAD (226 atoms): 4,236 s on 16 vCPUs (AMD EPYC).", "anneals by molecular dynamics, and relaxations with a learned potential, and not DFT (142 atoms): 165 s on one shared H100.", "relaxations with a learned potential, and not DFT, 2 runs (142 to 146 atoms): 1 to 2 s each on one shared H100.", "rev-vdW-DF2 relaxation of a slab in our DFT code, 8 runs (142 to 146 atoms): 279 to 618 s each on 16 vCPUs (AMD EPYC).", "rev-vdW-DF2 single point on a slab in our DFT code, with a search for lower electronic states, 3 runs (142 to 146 atoms): 83 to 881 s each on 16 vCPUs (AMD EPYC).", "a search for a fragment's poses with the learned potential PET-MAD (104 atoms): 131 s on 16 vCPUs (Intel Xeon).", "a search for a fragment's poses among spectators with the learned potential PET-MAD (146 atoms): 382 s on 16 vCPUs (AMD EPYC).", "r²SCAN+rVV10 single point on a slab in our DFT code, with a search for lower electronic states, 2 runs (142 to 146 atoms): 290 to 296 s each on 16 vCPUs (AMD EPYC).", "optB88-vdW single point on a slab in our DFT code, with a search for lower electronic states, 2 runs (142 to 146 atoms): 107 to 127 s each on 16 vCPUs (AMD EPYC).", "RPBE single point on a slab in our DFT code, with a search for lower electronic states, 2 runs (142 to 146 atoms): 97 to 357 s each on 16 vCPUs (AMD EPYC, Intel Xeon).", "rev-vdW-DF2 force constants of an adsorbate by finite differences in our DFT code (146 atoms): 2,980 s on 16 vCPUs (Intel Xeon)."]}